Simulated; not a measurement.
{"formula": "Sr4Nb3VO12", "space_group": "Im-3m", "property": "relaxed structure and formation energy", "method": {"name": "r²SCAN+U (U = 1 eV on V)", "program": "dft", "known_error": "On oxides and halides with a U in our tests, it missed measured formation enthalpies by 0.03 eV per atom and volumes by 1% on average. Its competing phases and elements may have used any of our builds. Put on one zero, their energies agreed within 0.13 meV per atom in nine of ten, but about one magnetic run in fifty ended in another state."}, "notes": ["A learned potential took the relaxation's first steps, and DFT finished it. No distortion of lower symmetry was looked for, except any that an order of spins or orbitals brings, so the crystal may be unstable against one.", "The hull is built from a list of measured and predicted phases of these elements, in the same method. Most of those were relaxed by a learned potential and then loosely by DFT, which in a few left the potential's cell as it was.", "The energies of the metals with a U, and of O₂, F₂ and Cl₂, each have a shift that is fitted to measured formation enthalpies.", "The states at the Fermi level are averaged over about 0.1 eV.", "A label such as O1 counts that element's sites, in the structure's order.", "The formation energy is relative to fcc Sr (ferromagnetic in r²SCAN, unlike the real metal; the moments lower that metal by about 8 meV per Sr atom), bcc Nb, V's fitted energy and O₂'s fitted energy.", "Our list of phases has no other structure of this formula, so none was compared.", "r²SCAN+U can choose the wrong magnetic order, or give one to a crystal that really has none."], "caution": "Some of these results are doubtful; see the notes after them.", "values": {"formation_energy_eV_per_atom": -3.183, "energy_above_hull_meV_per_atom": 0, "band_gap_eV": 0.0, "states_at_fermi_level_per_eV_per_atom": 0.14, "unenhanced_sommerfeld_coefficient_mJ_per_K2_per_mol_of_atoms": 0.32, "density_g_per_cm3": 5.6, "volume_Å3_per_atom": 12.92, "magnetic_order": "antiferromagnetic", "kind_of_order_is_decided_in_this_method": false, "net_moment_μB_per_formula_unit": 0.0, "dimensions_of_bonding": 3, "is_polar": false, "nearest_neighbours_Å": {"Nb–O": 1.97, "V–O": 2.04, "Sr–O": 2.84}, "neighbours": {"Sr": "12 O at 2.84 Å [SrO₁₂ cuboctahedron]", "Nb": "6 O (2 at 1.97 and 4 at 2.01 Å) [NbO₆ octahedron]", "V": "6 O at 2.04 Å [VO₆ octahedron]", "O1": "2 Nb at 2.01 Å (180° apart) and 4 Sr at 2.84 Å", "O2": "1 Nb at 1.97 Å, 1 V at 2.04 Å (Nb–O–V 180°) and 4 Sr at 2.84 Å"}, "shortest_distances_of_other_pairs_Å": {"Sr–Nb": 3.47, "Sr–V": 3.47}, "lowest_mixture_of_other_formulas": [{"formula": "SrNbO3", "space_group": "Pnma", "share_of_atoms": 0.5, "formation_energy_eV_per_atom": -3.184, "structure_is_from": "the Materials Project"}, {"formula": "Sr2NbVO6", "space_group": "P2_1/c", "share_of_atoms": 0.5, "formation_energy_eV_per_atom": -3.176, "structure_is_from": "Alexandria"}], "energy_above_that_mixture_meV_per_atom": -3}, "structure": {"cell": {"a": 8.025}, "sites": [["Sr", "8c", 0.25, 0.25, 0.25], ["Nb", "6b", 0, 0.5, 0.5], ["V", "2a", 0, 0, 0], ["O", "12d", 0.25, 0, 0.5], ["O", "12e", 0.2548, 0, 0]], "relaxed_in": "r²SCAN+U (U = 1 eV on V)", "before_relaxation": {"source": "a calculated one from the Alexandria database", "space_group": "Im-3m", "cell": {"a": 8.138}, "sites": [["Sr", "8c", 0.25, 0.25, 0.25], ["Nb", "6b", 0, 0.5, 0.5], ["V", "2a", 0, 0, 0], ["O", "12d", 0.25, 0, 0.5], ["O", "12e", 0.2548, 0, 0]]}}, "notes_on_the_results": {"notes": ["Through its 12 O, Sr shares faces with 6 Sr, 6 Nb and 2 V, and corners with 12 Sr. Through its 6 O, Nb shares faces with 8 Sr, and corners with 4 Nb (Nb–O–Nb 180°) and 2 V. Through its 6 O, V shares faces with 8 Sr, and corners with 6 Nb.", "The magnetic order is undecided, since the lowest states are too close to rank with confidence.", "The V ions lie on a symmetry axis and, by a rough count from the net moment, may have their d level partly filled. Uniform strains that split it led to no clearly lower state, but no run started from a Jahn–Teller distortion that alternates from ion to ion. So r²SCAN+U could have missed a gap that needs such a distortion, or an order of the orbitals or charges.", "Occupations of the d shells' natural orbitals, out of 1 for each spin, with U = 1 eV on V: V, majority 0.84 × 3, 0.20 × 2 and minority 0.17 × 2, 0.08 × 3.", "The electrons with a U may settle in several states, and this is the lowest that a search found in this cell.", "The crystal comes out as a metal with its U, which suits insulators: a U favours moments, and an order of charges or orbitals that would open a gap can be missed."]}, "run_times": {"relaxation_and_ground_state": ["The learned potential PET-OMat, first guess at the structure, which DFT may not use (20 atoms): 8 s on 4 vCPUs (Intel Xeon).", "r²SCAN+U single point, 15 runs: from 9 s (20 atoms, 5×5×5 k-mesh, light settings) to 30 s (40 atoms, 3×3×3 k-mesh, spin-polarised, light settings) on 4 vCPUs (AMD EPYC), summing to 5.2 min.", "r²SCAN+U single point, 15 runs (spin-polarised): from 10 s (20 atoms, 5×5×5 k-mesh, light settings) to 3.3 min (80 atoms, 128 k-points) on 16 vCPUs (AMD EPYC), summing to 7.7 min.", "r²SCAN+U search for the lowest filling of the orbitals, 2 runs (spin-polarised, light settings): 11 s (20 atoms, 3×3×3 k-mesh) and 17 s (40 atoms, 2×2×2 k-mesh) on 4 vCPUs (AMD EPYC).", "r²SCAN+U relaxation, 6 runs: from 14 s (20 atoms, 6×6×6 k-mesh, 5 steps) to 3.3 min (80 atoms, 48 k-points, spin-polarised, 6 steps) on 16 vCPUs (AMD EPYC), summing to 5.1 min.", "r²SCAN+U single point with band energies (40 atoms, 256 k-points, bands at 36 k-points, spin-polarised): 47 s on 16 vCPUs (AMD EPYC).", "Together these used 4.0 vCPU-hours."]}}